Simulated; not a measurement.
{"formula": "Cr2VS4", "space_group": "Cm", "property": "lattice thermal conductivity", "of": {"temperature_K": 300}, "method": {"name": "the phonons' Boltzmann equation with three-phonon, four-phonon and isotope scattering but none by spins, and wave-like tunnelling between branches, on forces from r²SCAN", "program": "The DFT code, phono3py 4.13 and FourPhonon 1.3, with our own scripts for the force constants", "known_error": "In our test of r²SCAN near 300 K on 44 crystals that are bonded in three dimensions, it lay typically 13% above single crystals' measured values and 50% above polycrystals', and one in ten was off by a factor of 2. None of those was a metal or a magnet, or held hydrogen."}, "notes": ["The conductivity is a mean over directions, for the perfect lattice as it is at 0 K, whether or not that survives to this temperature.", "The force constants were fitted to the forces in 100 randomly displaced supercells, with Born charges found by perturbation theory with PBEsol+U, on the crystal as relaxed in that, with a U of 2.8 eV on Cr and 2.4 eV on V.", "The strongest bonds set the cubic forces' share, which says little of a loosely held atom.", "The carriers' medians are weighted by the heat that each mode carries, and that of the free path needn't be the product of the other two. These medians follow whichever modes still carry the heat, so more scattering can raise them.", "Branches are counted from the lowest at each wavevector.", "The phonons' mesh has 1,530 wavevectors, and a listed mode's share of the heat is that of all its equivalent wavevectors together. The modes nearest Γ also stand for the longer waves that the mesh misses, so their shares, and those of the lowest frequencies, depend on the mesh.", "Tunnelling between branches is in the conductivity, and is left out of the shares of the heat and of the medians.", "The grains' walls are taken to scatter every phonon. The values by axis within one grain include tunnelling.", "The crystal is taken as perfectly ordered, and any mixing of its elements on one kind of site, as in a solid solution, would usually lower the conductivity, and greatly if their masses differ widely.", "An element's sites are numbered in the order in which the structure lists them.", "The heat capacity and the diffusivity too are the vibrations' alone.", "Wavevectors q are in the reciprocal axes of the conventional cell.", "The remaining notes are on the crystal's structure and ground state.", "r²SCAN can choose the wrong magnetic order, or give one to a crystal that really has none."], "caution": "The crystal's structure or ground state is in some doubt; see the notes after the results.", "values": {"conductivity_W_per_m_K": 12, "conductivity_by_axis_W_per_m_K": {"a": 9.8, "b": 13, "c": 10}, "principal_conductivities_W_per_m_K": [9.0, 13, 13], "isotopically_pure_conductivity_W_per_m_K": 12, "conductivity_in_100_nm_grains_W_per_m_K": 6.8, "conductivity_by_axis_within_one_100_nm_grain_W_per_m_K": {"a": 5.5, "b": 8.1, "c": 5.9}, "frequency_below_which_heat_is_carried_in_100_nm_grains_cm-1": {"50%": 97, "90%": 180}, "percent_of_heat_by_the_lowest_three_branches_in_100_nm_grains": 80, "lattice_thermal_diffusivity_mm2_per_s": 5.2, "isochoric_heat_capacity_MJ_per_m3_K": 2.21, "heat_carriers": {"median_free_path_nm": 56, "median_speed_km_per_s": 3.4, "median_lifetime_ps": 15, "percent_of_heat_capacity_that_carries_half_the_heat": 1.3}, "frequency_below_which_heat_is_carried_cm-1": {"50%": 78, "90%": 156}, "percent_of_heat_by_frequency_cm-1": {"0 to 20": 2, "20 to 40": 17, "40 to 60": 17, "60 to 80": 17, "80 to 100": 16, "100 to 120": 12, "120 to 140": 6, "140 to 160": 4, "160 to 180": 3, "180 to 200": 2, "over 200": 4}, "percent_of_heat_by_branch": {"1": 34, "2": 24, "3": 30, "4": 2, "5": 2, "6": 2, "7 to 21": 6}, "modes_that_carry_the_most_heat": [{"branch": 3, "at": "q = (1/5, 0, 0)", "equivalent_wavevectors": 2, "frequency_cm-1": 35, "speed_km_per_s": 5.8, "lifetime_ps": 110, "percent_of_heat": 2.6}, {"branch": 1, "at": "q = (1/5, 1/17, 0)", "equivalent_wavevectors": 4, "frequency_cm-1": 27, "speed_km_per_s": 3.4, "lifetime_ps": 180, "percent_of_heat": 2.5}, {"branch": 3, "at": "q = (0, 1/17, 0)", "equivalent_wavevectors": 2, "frequency_cm-1": 34, "speed_km_per_s": 5.8, "lifetime_ps": 84, "percent_of_heat": 2.0}, {"branch": 3, "at": "q = (1/5, 1/17, −1/9)", "equivalent_wavevectors": 4, "frequency_cm-1": 52, "speed_km_per_s": 5.7, "lifetime_ps": 41, "percent_of_heat": 1.7}, {"branch": 3, "at": "q = (0, 0, 1/9)", "equivalent_wavevectors": 2, "frequency_cm-1": 43, "speed_km_per_s": 6.2, "lifetime_ps": 56, "percent_of_heat": 1.7}, {"branch": 1, "at": "q = (1/5, 0, −1/9)", "equivalent_wavevectors": 2, "frequency_cm-1": 17, "speed_km_per_s": 3.7, "lifetime_ps": 110, "percent_of_heat": 1.1}, {"branch": 3, "at": "q = (0, 1/17, 1/9)", "equivalent_wavevectors": 4, "frequency_cm-1": 58, "speed_km_per_s": 6.3, "lifetime_ps": 22, "percent_of_heat": 1.1}, {"branch": 3, "at": "q = (1/5, 1/17, 0)", "equivalent_wavevectors": 4, "frequency_cm-1": 52, "speed_km_per_s": 6.2, "lifetime_ps": 23, "percent_of_heat": 1.1}], "heat_capacity_weighted_anharmonic_linewidth_percent_of_frequency": 0.73, "cubic_forces_at_classical_thermal_displacements_percent_of_harmonic": 17, "four_phonon_percent_of_heat_carrying_phonons_scattering": 3, "tunnelling_percent_of_conductivity": 1}, "structure": {"cell": {"a": 12.637, "b": 3.417, "c": 6.069, "beta": 117.85}, "sites": [["Cr", "2a", 0, 0, 0], ["Cr", "2a", 0.2648, 0, 0.2825], ["V", "2a", 0.5204, 0, 0.5614], ["S", "2a", 0.1377, 0, 0.8425], ["S", "2a", 0.3807, 0, 0.7339], ["S", "2a", 0.6302, 0, 0.3092], ["S", "2a", 0.8897, 0, 0.2449]], "relaxed_in": "r²SCAN", "starting_structure": "a calculated one from the Materials Project"}, "ground_state": {"method": "r²SCAN", "program": "dft", "energy_above_hull_meV_per_atom": 45, "magnetic_order": "antiferromagnetic"}, "notes_on_the_results": {"notes": ["The direction of the lowest principal value lies 28° from a.", "The forces are those of the antiferromagnetic state that was calculated, at 0 K. Its spins then have less symmetry than the crystal, so the fit averages the force constants over their domains, and misses the harmonic forces by 4.8%. Heat that the spins carry is left out, and so is their scattering of phonons. That scattering would lower the lattice's part, above all where the spins are disordered. In our test at 300 K, MnF₂, MnO and MnTe, and NiO and Fe₂O₃ with a U, came out at 0.7 to 1.4 times their measured conductivities, but Cr₂O₃ at 3.4 times.", "The conductivity would be 4% higher without four-phonon scattering, and unchanged in the relaxation-time approximation.", "Our own correction for the longest sound waves, which phono3py's mesh samples poorly, gives 10% of the conductivity.", "By the fitted force constants, the lowest optical mode at Γ is 152 cm⁻¹, moving the atoms mostly along b, with 43% of its kinetic energy on Cr (41% on Cr1), 33% on S (18% on S2 and 12% on S1) and 24% on V; and the lowest mode of the waves that double the cell, at q = (1, 0, 1/2), is 70 cm⁻¹, with 43% of its kinetic energy on S (14% on S1 and 12% on S2), 37% on Cr (19% on Cr1 and 18% on Cr2) and 20% on V. A mode can be low because its atoms are heavy, so these shares needn't show which atom is held most loosely.", "A separate calculation of its harmonic spectrum, by frozen waves, found no imaginary mode at its own wavevectors.", "The remaining notes are on the crystal's structure and ground state.", "The crystal lies 45 meV per atom above another structure of this formula, one from the Materials Project in space group C2/m.", "In its magnetic order, a distortion strains the crystal by up to 0.4% and shifts atoms by up to 0.07 Å, which is averaged out in the structure that is given.", "Without a U, the gap in r²SCAN of a compound with moments on an open d shell can be several times too narrow."]}, "run_times": {"this_property": ["Drawing of randomly displaced supercells: 1 s on 4 vCPUs (Intel Xeon).", "r²SCAN single point, 104 runs (spin-polarised): from 23 s (42 atoms, 24 k-points) to 5.3 min (70 atoms, 60 k-points) on 16 vCPUs, summing to 2.3 h.", "PBEsol+U single point, 14 runs (14 atoms, spin-polarised): from 9 s (3×3×3 k-mesh, light settings) to 60 s (48 k-points) on 4 vCPUs, summing to 7.0 min.", "PBEsol+U single point, 2 runs (14 atoms, spin-polarised): 18 s (192 k-points) and 18 s (180 k-points) on 16 vCPUs (AMD EPYC).", "PBEsol+U search for the lowest filling of the orbitals, 2 runs (14 atoms, 18 k-points, spin-polarised, light settings): 9 to 28 s each on 4 vCPUs.", "PBEsol+U relaxation (14 atoms, 100 k-points, spin-polarised, 6 steps): 39 s on 16 vCPUs (AMD EPYC).", "PBEsol+U single point with band energies, 3 runs (14 atoms, 180 k-points, spin-polarised): from 17 s (bands at 15 k-points) to 53 s (bands at 261 k-points) on 16 vCPUs, summing to 95 s.", "PBEsol+U DFPT permittivity and Born charges with their ground state (14 atoms, 180 k-points, 630-point k-mesh for the density and further k-points of its own for the field's response, spin-polarised): 6.8 min on 32 vCPUs (Intel Xeon).", "phono3py and FourPhonon, phonon Boltzmann transport with three-phonon scattering and randomly sampled four-phonon processes, after a fit of force constants to given forces (7 atoms, 1,530 three-phonon q-points): 6.5 min on 16 vCPUs (AMD EPYC).", "Together these used 44 vCPU-hours."]}}